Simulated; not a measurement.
{"formula": "Zn3GeF8", "space_group": "Cm", "property": "Seebeck coefficient against doping and temperature", "of": {"carriers": "holes"}, "method": {"name": "Boltzmann equation at a constant relaxation time, on r²SCAN's bands with spin–orbit coupling", "program": "The DFT code and BoltzTraP2 26.3.1", "known_error": "In our only tests with gaps over 1 eV in r²SCAN, on three oxides and TiCoSb, whose gaps reach 2.2 eV, it fell short of all 14 measured coefficients, typically by a third."}, "notes": ["BoltzTraP2 interpolated the bands from 341 k-points that symmetry leaves distinct, and misses further points near the edges by about 1 meV.", "Each mass is that of one parabolic band with as many holes and the same conductivity or Seebeck coefficient.", "While one sign of carrier conducts, the coefficient depends on how the relaxation time changes with energy, and not on its length. The second set of values has scattering in proportion to the density of states, which in doped crystals missed measurements by more, nearly always falling short, and sometimes had the wrong sign.", "The highest power factor is sought among the dopings of 10¹⁷ to 10²¹ per cm³ that give the coefficient the carriers' own sign, and leave the Fermi level within 0.5 eV of the gap.", "Doping only moves the Fermi level in the static crystal's bands, which is crude at 10²¹ per cm³. Phonon drag and polarons are left out, and whether the crystal can be so doped or so heated isn't calculated.", "The remaining notes are on the crystal's structure and ground state.", "The gap of a halide in r²SCAN is typically 25 to 35% too narrow, by our tests."], "caution": "Some of these results are doubtful; see the notes after them.", "structure": {"cell": {"a": 11.859, "b": 4.043, "c": 8.553, "beta": 116.78}, "sites": [["Zn", "2a", 0, 0, 0], ["Zn", "2a", 0.0907, 0, 0.4676], ["Zn", "2a", 0.2743, 0, 0.9261], ["Ge", "2a", 0.3608, 0, 0.4214], ["F", "2a", 0.0947, 0, 0.87], ["F", "2a", 0.1039, 0, 0.2546], ["F", "2a", 0.2372, 0, 0.6773], ["F", "2a", 0.3198, 0, 0.1887], ["F", "2a", 0.4666, 0, 0.9897], ["F", "2a", 0.5437, 0, 0.4758], ["F", "2a", 0.8172, 0, 0.9472], ["F", "2a", 0.9073, 0, 0.4063]], "relaxed_in": "r²SCAN", "starting_structure": "a calculated one from the Alexandria database"}, "values": {"net_doping_per_cm3": [1e+18, 1e+19, 1e+20, 1e+21], "seebeck_coefficient_microvolt_per_K": {"300 K": [679, 480, 282, 91], "600 K": [733, 535, 336, 138], "900 K": [761, 563, 364, 164]}, "seebeck_coefficient_with_scattering_by_density_of_states_microvolt_per_K": {"300 K": [664, 465, 268, 77], "600 K": [724, 526, 328, 136], "900 K": [759, 561, 362, 166]}, "seebeck_coefficient_by_axis_microvolt_per_K": {"best conducting": {"300 K": [688, 490, 292, 106], "600 K": [749, 551, 352, 155], "900 K": [774, 576, 377, 176]}, "second": {"300 K": [668, 470, 271, 70], "600 K": [709, 510, 311, 107], "900 K": [734, 535, 336, 134]}, "third": {"300 K": [698, 500, 303, 121], "600 K": [791, 593, 395, 208], "900 K": [850, 652, 454, 260]}}, "conductivity_over_relaxation_time_1e18_per_ohm_m_s": {"300 K": [0.0095, 0.095, 0.94, 8.5], "600 K": [0.0081, 0.081, 0.8, 7.3], "900 K": [0.007, 0.07, 0.7, 6.4]}, "conductivity_over_relaxation_time_by_axis_1e18_per_ohm_m_s": {"best conducting": {"300 K": [0.014, 0.14, 1.4, 14], "600 K": [0.014, 0.14, 1.4, 13], "900 K": [0.013, 0.13, 1.3, 12]}, "second": {"300 K": [0.014, 0.14, 1.4, 11], "600 K": [0.01, 0.1, 1.0, 8.0], "900 K": [0.0078, 0.078, 0.76, 6.3]}, "third": {"300 K": [0.00038, 0.0038, 0.039, 0.41], "600 K": [0.00044, 0.0044, 0.044, 0.47], "900 K": [0.00054, 0.0054, 0.054, 0.59]}}, "fermi_level_below_the_valence_band_top_eV": {"300 K": [-0.15, -0.09, -0.03, 0.06], "600 K": [-0.34, -0.23, -0.1, 0.04], "900 K": [-0.55, -0.37, -0.19, 0.01]}, "conductivity_mass_in_electron_masses": {"300 K": [3.0, 3.0, 3.0, 3.3], "600 K": [3.5, 3.5, 3.5, 3.9], "900 K": [4.0, 4.0, 4.0, 4.4]}, "seebeck_mass_in_electron_masses": {"300 K": [4.2, 4.2, 4.1, 3.2], "600 K": [3.2, 3.2, 3.2, 2.7], "900 K": [2.7, 2.6, 2.6, 2.3]}, "highest_power_factor_over_relaxation_time_1e10_W_per_m_K2_s": {"300 K": 9.9, "600 K": 15, "900 K": 18}, "doping_at_that_power_factor_per_cm3": {"300 K": 4e+20, "600 K": 6e+20, "900 K": 8e+20}, "seebeck_coefficient_at_that_power_factor_microvolt_per_K": {"300 K": 174, "600 K": 184, "900 K": 188}, "gap_of_these_bands_eV": 4.53}, "ground_state": {"method": "r²SCAN", "program": "dft", "energy_above_hull_meV_per_atom": 109, "magnetic_order": "none"}, "notes_on_the_results": {"notes": ["The bands have a gap of 4.53 eV, against a gap of 4.53 eV without spin–orbit coupling.", "Within 0.3 eV of their top, the valence bands have maxima at the zone-boundary point k = (0.5, 0.5, 0) (one valley). Here k is in the reciprocal axes of the conventional cell. Valleys with a barrier of under 15 meV between them count as one.", "The values without an axis are for grains of all orientations side by side. In so low a symmetry the axes are the conductivity's principal ones, which are found anew at each doping and temperature. It can conduct under 5% as well along the third as it does at best, so the coefficient there is of little use."]}, "run_times": {"this_property": ["r²SCAN+SOC single point with band energies, 3 runs (12 atoms, 54 k-points): from 15 s (bands at 69 k-points) to 67 s (bands at 299 k-points) on 16 vCPUs, summing to 99 s.", "BoltzTraP2, band interpolation and Boltzmann transport (12 atoms, 10 bands, 341 irreducible k-points): 5 s on 4 vCPUs (Intel Xeon).", "BoltzTraP2, band interpolation and search for valleys (12 atoms, 10 bands, 341 irreducible k-points): 3 s on 4 vCPUs (Intel Xeon).", "Together these used 27 vCPU-minutes."]}}